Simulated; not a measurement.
{"formula": "C20H16N2O", "space_group": "P-1", "property": "band gap", "method": {"name": "HSE06, without phonons or spin–orbit coupling, but for the values that name the coupling", "program": "dft", "known_error": ""}, "notes": ["Coordinates of k are in the reciprocal axes of the conventional cell."], "structure": {"cell": {"a": 7.744, "b": 7.655, "c": 12.756, "alpha": 104.8, "beta": 101.93, "gamma": 91.02}, "sites": [["C", "2i", 0.0195, 0.2452, 0.4044], ["C", "2i", 0.0176, 0.736, 0.4885], ["C", "2i", 0.1102, 0.2167, 0.5938], ["C", "2i", 0.1283, 0.7253, 0.965], ["C", "2i", 0.1824, 0.1821, 0.3838], ["C", "2i", 0.161, 0.8888, 0.9441], ["C", "2i", 0.1835, 0.6718, 0.4704], ["C", "2i", 0.2287, 0.6433, 0.3594], ["C", "2i", 0.213, 0.6923, 0.0658], ["C", "2i", 0.2378, 0.2337, 0.8953], ["C", "2i", 0.247, 0.6585, 0.6598], ["C", "2i", 0.2671, 0.1529, 0.5713], ["C", "2i", 0.2806, 0.0239, 0.0222], ["C", "2i", 0.3037, 0.1366, 0.4657], ["C", "2i", 0.2991, 0.6361, 0.5584], ["C", "2i", 0.3201, 0.1943, 0.0027], ["C", "2i", 0.3321, 0.8214, 0.1434], ["C", "2i", 0.3693, 0.9893, 0.1236], ["C", "2i", 0.4391, 0.3157, 0.0842], ["C", "2i", 0.479, 0.7344, 0.8192], ["H", "2i", 0.0384, 0.6219, 0.9025], ["H", "2i", 0.0835, 0.2299, 0.6754], ["H", "2i", 0.0965, 0.9112, 0.8654], ["H", "2i", 0.1398, 0.5345, 0.2983], ["H", "2i", 0.0934, 0.2236, 0.8816], ["H", "2i", 0.209, 0.1703, 0.3021], ["H", "2i", 0.1866, 0.5634, 0.0821], ["H", "2i", 0.2121, 0.7654, 0.3301], ["H", "2i", 0.273, 0.1336, 0.8263], ["H", "2i", 0.2812, 0.3685, 0.8929], ["H", "2i", 0.3648, 0.6066, 0.3621], ["H", "2i", 0.3615, 0.1125, 0.6348], ["H", "2i", 0.4016, 0.7959, 0.2203], ["H", "2i", 0.4285, 0.0886, 0.4483], ["H", "2i", 0.4287, 0.5904, 0.5514], ["H", "2i", 0.4766, 0.4471, 0.0752], ["O", "2i", 0.3589, 0.6062, 0.7448], ["N", "2i", 0.0966, 0.7128, 0.68], ["N", "2i", 0.4911, 0.1116, 0.2021]], "relaxed_in": "r²SCAN+rVV10", "starting_structure": "a measured one from the Crystallography Open Database"}, "values": {"band_gap_eV": 3.8, "gap_type": "indirect", "valence_top_at": "zone-boundary point k = (0.5, −0.5, 0)", "conduction_bottom_at": "zone-boundary point k = (0.5, 0, 0)", "least_direct_gap_eV": 3.84, "least_direct_gap_at": "zone-boundary point k = (0, 0.5, 0)", "band_gap_with_spin_orbit_eV": 3.8}, "ground_state": {"method": "r²SCAN+rVV10", "program": "dft", "energy_above_hull_meV_per_atom": 170, "band_gap_eV": 3.1, "magnetic_order": "none"}, "notes_on_the_results": {"notes": ["Spin–orbit coupling doesn't change the gap in r²SCAN on this structure, and so is taken not to change HSE06's.", "The remaining notes are on the crystal's structure and ground state.", "Its volume ends 6% smaller than in the measured structure from which it began. The calculation leaves out thermal and zero-point expansion."]}, "run_times": {"this_property": ["HSE06 single point with band energies (78 atoms, 12 k-points, bands at 6 k-points): 62 s on 32 vCPUs (Intel Xeon).", "r²SCAN single point, 2 runs (78 atoms): 6 s (18 k-points) and 41 s (72 k-points) on 16 vCPUs.", "r²SCAN single point with band energies, 3 runs (78 atoms, 18 k-points): from 21 s (bands at 30 k-points) to 53 s (bands at 95 k-points) on 16 vCPUs (Intel Xeon), summing to 2.0 min.", "r²SCAN+SOC single point with band energies (78 atoms, 18 k-points, with a search for the band edges over many further k-points): 29 s on 16 vCPUs (AMD EPYC).", "Together these used 86 vCPU-minutes.", "Of these, the runs added for a study of the band edges with spin–orbit coupling (methods run: r²SCAN, r²SCAN+SOC) used 53 vCPU-minutes.", "A calculation may also rest on runs that weren't added for it."]}}